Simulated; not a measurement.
{"formula": "RaSi6ON8", "space_group": "Imm2", "property": "electric field gradients and quadrupole couplings", "method": {"name": "r²SCAN", "program": "dft", "known_error": "In our tests on 74 crystals, 83 quadrupole couplings of various elements lay typically 10% from the measured ones, and within 25% four times in five, though small ones can be far off."}, "notes": ["The gradients are for atoms at rest. Vzz is the tensor's principal value of largest size. A coupling is the size of eQVzz/h, for the isotope's tabulated quadrupole moment Q (Stone, IAEA, INDC(NDS)-0833, 2021). A site's number counts its element's sites in the structure's order.", "We haven't compared a gradient at Ra with measurement, so the known error doesn't cover it.", "The values leave out spin–orbit coupling.", "The remaining notes are on the crystal's structure and ground state.", "Nearly all the compounds of Ra from which the hull is built are copies of like elements' compounds, so a missing competing phase is likelier than usual.", "The gap in r²SCAN is typically 20 to 30% too narrow, by our tests."], "values": {"sites": {"Ra": {"Vzz_1e21_V_per_m2": -18.9, "asymmetry": 0.6}, "Si1": {"Vzz_1e21_V_per_m2": 1.91, "asymmetry": 0.21}, "Si2": {"Vzz_1e21_V_per_m2": -4.1, "asymmetry": 0.15}, "O": {"Vzz_1e21_V_per_m2": 8.29, "asymmetry": 0.44, "isotope": "17O", "quadrupole_coupling_size_MHz": 5.13, "highest_NQR_line_MHz": 1.49}, "N1": {"Vzz_1e21_V_per_m2": 2.58, "asymmetry": 0.4, "Vzz_axis": "along b", "isotope": "14N", "quadrupole_coupling_size_MHz": 1.27, "highest_NQR_line_MHz": 1.08}, "N2": {"Vzz_1e21_V_per_m2": -3.84, "asymmetry": 0.14, "Vzz_axis": "at 75° to its shortest bond (to Si)", "isotope": "14N", "quadrupole_coupling_size_MHz": 1.9, "highest_NQR_line_MHz": 1.49}, "N3": {"Vzz_1e21_V_per_m2": -3.93, "asymmetry": 0.2, "Vzz_axis": "at 88° to its shortest bond (to Si)", "isotope": "14N", "quadrupole_coupling_size_MHz": 1.94, "highest_NQR_line_MHz": 1.55}}}, "structure": {"cell": {"a": 8.13, "b": 9.745, "c": 4.854}, "sites": [["Ra", "2a", 0, 0, 0], ["Si", "4d", 0, 0.3391, 0.4752], ["Si", "8e", 0.1955, 0.3406, 0.9791], ["O", "2b", 0, 0.5, 0.3944], ["N", "4c", 0.2305, 0, 0.4522], ["N", "4d", 0, 0.3122, 0.8241], ["N", "8e", 0.1747, 0.2774, 0.3175]], "relaxed_in": "r²SCAN", "starting_structure": "a guess, made by putting other elements into another crystal's structure, with its cell estimated from like compounds, by learned potentials and a fit to DFT's volumes"}, "ground_state": {"method": "r²SCAN", "program": "dft", "energy_above_hull_meV_per_atom": 0, "magnetic_order": "none"}, "notes_on_the_results": {"notes": ["By Löwdin's projections, N1's p orbital along the axis of Vzz holds 1.42 electrons, and the two across it 1.59 each on average; N2's p orbital along the axis of Vzz holds 1.66 electrons, and the two across it 1.46 each on average; N3's p orbital along the axis of Vzz holds 1.68 electrons, and the two across it 1.47 each on average. These counts move charge from anions to cations, so they compare only between sites with like neighbours, and to about 0.03 electron. In our tests such counts followed large changes of a gradient, but not always those of about 10%."]}, "run_times": {"this_property": ["r²SCAN single point with electric field gradients (16 atoms, 256 k-points): 43 s on 4 vCPUs (Intel Xeon).", "r²SCAN single point (16 atoms, 256 k-points): 76 s on 4 vCPUs (Intel Xeon).", "Together these used 7.9 vCPU-minutes."]}}